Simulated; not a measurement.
{"formula": "K2Na3TlCl6", "space_group": "C2/m", "property": "effective masses", "method": {"name": "r²SCAN+rVV10 without spin–orbit coupling or phonons, as the bare bands' conductivity masses, averaged over each edge's carriers at 300 K", "program": "The DFT code and BoltzTraP2 26.3.1", "known_error": "Without spin–orbit coupling, masses in compounds of Tl, Pb, Bi, Po or At can be far off, and in our tests on two lead chalcogenides were about four times the measured ones or more."}, "notes": ["A carrier's mass is the harmonic mean over directions.", "The distance to the next band is the least at one k-point, among the states within 0.1 eV of the edge.", "Spin–orbit coupling on its heavy atoms can change the masses markedly.", "Values are capped at 50 mₑ. A heavier mass is only rough, and the interpolation's noise can make it far too light.", "Coordinates of k are in the reciprocal axes of the conventional cell.", "The remaining notes are on the crystal's structure and ground state.", "Without spin–orbit coupling, the gap in r²SCAN+rVV10 of a halide of Tl or Pb is typically about 10% too narrow.", "With spin–orbit coupling a gap in r²SCAN+rVV10 is usually too narrow, so it needn't be nearer the real one than the gap without."], "values": {"electron_mass_mₑ": 1.0, "electron_masses_by_direction_mₑ": {"along b": 0.62, "along c": 0.72, "normal to the bc plane": "over 50"}, "electron_density_of_states_mass_mₑ": 2.1, "effective_density_of_conduction_states_at_300_K_per_cm3": 7.6e+19, "conduction_bottom_at": "zone-boundary point k = (0.5, 0.5, 0)", "distance_to_the_next_conduction_band_eV": 1.04, "hole_mass_mₑ": 1.7, "hole_masses_by_direction_mₑ": {"at 12° from c": 0.84, "at 12° from the normal to the bc plane": 2.4, "along b": 5.9}, "hole_density_of_states_mass_mₑ": 2.8, "effective_density_of_valence_states_at_300_K_per_cm3": 1.2e+20, "valence_top_at": "zone-boundary point k = (1, 0, −0.5)", "distance_to_the_next_valence_band_eV": 1.05}, "structure": {"cell": {"a": 18.413, "b": 4.137, "c": 8.487, "beta": 105.29}, "sites": [["K", "4i", 0.3346, 0, 0.1709], ["Na", "2a", 0, 0, 0], ["Na", "4i", 0.3335, 0, 0.6705], ["Tl", "2c", 0, 0, 0.5], ["Cl", "4i", 0.1611, 0, 0.0959], ["Cl", "4i", 0.1751, 0, 0.5656], ["Cl", "4i", 0.4924, 0, 0.7736]], "relaxed_in": "r²SCAN+rVV10", "starting_structure": "a calculated one from the Alexandria database"}, "ground_state": {"method": "r²SCAN+rVV10", "program": "dft", "energy_above_hull_meV_per_atom": 25, "magnetic_order": "none"}, "notes_on_the_results": {"notes": ["Electrons, whose edge lies at the zone-boundary point k = (0.5, 0.5, 0): 0.62 mₑ along b, 0.72 along c and 390 normal to the bc plane, with a harmonic mean of 1.00. Their density-of-states mass, with all bands and valleys, is 2.09 mₑ. At the edge's own wavevector, the next band lies 1.21 eV higher. Among the states within 0.1 eV of the edge, that vertical distance falls to about 1.04 eV."]}, "run_times": {"this_property": ["r²SCAN+rVV10 single point with band energies, 5 runs (12 atoms, 36 k-points): from 4 s (bands at 58 k-points) to 16 s (bands at 262 k-points) on 16 vCPUs, summing to 59 s.", "r²SCAN+rVV10 single point with band energies (12 atoms, 36 k-points, bands at 1 k-point): 6 s on 4 vCPUs (AMD EPYC).", "BoltzTraP2, band interpolation and Boltzmann transport (12 atoms, 2 bands, 578 irreducible k-points): 8 s on 4 vCPUs (Intel Xeon).", "Together these used 17 vCPU-minutes."]}}